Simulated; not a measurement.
{"formula": "C13H19NO3", "space_group": "P2_1", "property": "electric field gradients and quadrupole couplings", "method": {"name": "r²SCAN+rVV10", "program": "dft", "known_error": "In our tests on 74 crystals, 83 quadrupole couplings of various elements lay typically 10% from the measured ones, and within 25% four times in five, though small ones can be far off."}, "notes": ["The gradients are for atoms at rest. Vzz is the tensor's principal value of largest size. A coupling is the size of eQVzz/h, for the isotope's tabulated quadrupole moment Q (Stone, IAEA, INDC(NDS)-0833, 2021). A site's number counts its element's sites in the structure's order.", "Our tests had no ²H, and no ¹⁴N in a molecule. Where water or a CH₃, NH₃ or NH₄ group turns, a measured coupling is an average, and can be far smaller.", "The remaining notes are on the crystal's structure and ground state.", "In a crystal of molecules, the gap in r²SCAN+rVV10 was typically 35 to 45% narrower than by G₀W₀ in our tests."], "caution": "Some of these results are doubtful; see the notes after them.", "structure": {"cell": {"a": 6.703, "b": 6.843, "c": 12.481, "beta": 91.95}, "sites": [["C", "2a", 0.0076, 0, 0.164], ["C", "2a", 0.0219, 0.1637, 0.3915], ["C", "2a", 0.0551, 0.215, 0.1907], ["C", "2a", 0.0949, 0.1815, 0.496], ["C", "2a", 0.1214, 0.2473, 0.3059], ["C", "2a", 0.1592, 0.5125, 0.9221], ["C", "2a", 0.1942, 0.9808, 0.7801], ["C", "2a", 0.2722, 0.284, 0.5179], ["C", "2a", 0.2827, 0.6771, 0.8759], ["C", "2a", 0.2916, 0.3574, 0.3301], ["C", "2a", 0.3692, 0.3762, 0.4347], ["C", "2a", 0.4544, 0.7515, 0.9463], ["C", "2a", 0.469, 0.8685, 0.3554], ["H", "2a", -0.0071, 0.4677, 0.0509], ["H", "2a", 0.0189, 0.1127, 0.5615], ["H", "2a", 0.0562, 0.4285, 0.766], ["H", "2a", 0.0705, 0.08, 0.7613], ["H", "2a", 0.1132, 0.5795, 0.6237], ["H", "2a", 0.1423, 0.7785, 0.0991], ["H", "2a", 0.1781, 0.2596, 0.1409], ["H", "2a", 0.2522, 0.9284, 0.7039], ["H", "2a", 0.2435, 0.3756, 0.9291], ["H", "2a", 0.3113, 0.0649, 0.822], ["H", "2a", 0.3453, 0.6204, 0.8012], ["H", "2a", 0.3696, 0.427, 0.2655], ["H", "2a", 0.3548, 0.7964, 0.402], ["H", "2a", 0.4059, 0.7963, 0.0249], ["H", "2a", 0.4363, 0.8461, 0.2704], ["H", "2a", 0.4331, 0.1369, 0.0447], ["H", "2a", 0.4693, 1.0247, 0.3731], ["H", "2a", 0.5055, 0.4579, 0.4496], ["H", "2a", 0.4737, 0.3772, 0.0899], ["O", "2a", 0.0862, 0.5682, 0.023], ["O", "2a", 0.181, 0.9023, 0.1336], ["O", "2a", 0.339, 0.2847, 0.6219], ["N", "2a", 0.1276, 0.8246, 0.849]], "relaxed_in": "r²SCAN+rVV10", "starting_structure": "a measured one from the Crystallography Open Database"}, "values": {"sites": {"C1": {"Vzz_1e21_V_per_m2": 2.98, "asymmetry": 0.26}, "C2": {"Vzz_1e21_V_per_m2": 2.99, "asymmetry": 0.1}, "C3": {"Vzz_1e21_V_per_m2": 2.41, "asymmetry": 0.37}, "C4": {"Vzz_1e21_V_per_m2": 2.26, "asymmetry": 0.28}, "C5": {"Vzz_1e21_V_per_m2": 2.15, "asymmetry": 0.39}, "C6": {"Vzz_1e21_V_per_m2": 3.61, "asymmetry": 0.05}, "C7": {"Vzz_1e21_V_per_m2": 2.24, "asymmetry": 0.09}, "C8": {"Vzz_1e21_V_per_m2": -3.53, "asymmetry": 0.12}, "C9": {"Vzz_1e21_V_per_m2": 2.2, "asymmetry": 0.07}, "C10": {"Vzz_1e21_V_per_m2": 2.86, "asymmetry": 0.18}, "C11": {"Vzz_1e21_V_per_m2": 1.95, "asymmetry": 0.21}, "C12": {"Vzz_1e21_V_per_m2": 0.75, "asymmetry": 0.79}, "C13": {"Vzz_1e21_V_per_m2": 4.69, "asymmetry": 0.12}, "H1": {"Vzz_1e21_V_per_m2": 2.7, "asymmetry": 0.19, "isotope": "2H", "quadrupole_coupling_size_MHz": 0.187, "highest_NQR_line_MHz": 0.149}, "H2": {"Vzz_1e21_V_per_m2": 2.87, "asymmetry": 0.07, "isotope": "2H", "quadrupole_coupling_size_MHz": 0.198, "highest_NQR_line_MHz": 0.152}, "H3": {"Vzz_1e21_V_per_m2": 2.54, "asymmetry": 0.05, "isotope": "2H", "quadrupole_coupling_size_MHz": 0.176, "highest_NQR_line_MHz": 0.134}, "H4": {"Vzz_1e21_V_per_m2": 2.78, "asymmetry": 0.05, "isotope": "2H", "quadrupole_coupling_size_MHz": 0.192, "highest_NQR_line_MHz": 0.146}, "H5": {"Vzz_1e21_V_per_m2": 2.85, "asymmetry": 0.07, "isotope": "2H", "quadrupole_coupling_size_MHz": 0.197, "highest_NQR_line_MHz": 0.151}, "H6": {"Vzz_1e21_V_per_m2": 3.31, "asymmetry": 0.17, "isotope": "2H", "quadrupole_coupling_size_MHz": 0.229, "highest_NQR_line_MHz": 0.182}, "H7": {"Vzz_1e21_V_per_m2": 2.65, "asymmetry": 0.04, "isotope": "2H", "quadrupole_coupling_size_MHz": 0.183, "highest_NQR_line_MHz": 0.139}, "H8": {"Vzz_1e21_V_per_m2": 2.66, "asymmetry": 0.05, "isotope": "2H", "quadrupole_coupling_size_MHz": 0.184, "highest_NQR_line_MHz": 0.14}, "H9": {"Vzz_1e21_V_per_m2": 2.66, "asymmetry": 0.07, "isotope": "2H", "quadrupole_coupling_size_MHz": 0.184, "highest_NQR_line_MHz": 0.141}, "H10": {"Vzz_1e21_V_per_m2": 2.78, "asymmetry": 0.05, "isotope": "2H", "quadrupole_coupling_size_MHz": 0.192, "highest_NQR_line_MHz": 0.146}, "H11": {"Vzz_1e21_V_per_m2": 2.51, "asymmetry": 0.02, "isotope": "2H", "quadrupole_coupling_size_MHz": 0.174, "highest_NQR_line_MHz": 0.131}, "H12": {"Vzz_1e21_V_per_m2": 2.87, "asymmetry": 0.07, "isotope": "2H", "quadrupole_coupling_size_MHz": 0.199, "highest_NQR_line_MHz": 0.152}, "H13": {"Vzz_1e21_V_per_m2": 2.68, "asymmetry": 0.09, "isotope": "2H", "quadrupole_coupling_size_MHz": 0.185, "highest_NQR_line_MHz": 0.143}, "H14": {"Vzz_1e21_V_per_m2": 2.81, "asymmetry": 0.04, "isotope": "2H", "quadrupole_coupling_size_MHz": 0.194, "highest_NQR_line_MHz": 0.148}, "H15": {"Vzz_1e21_V_per_m2": 2.71, "asymmetry": 0.08, "isotope": "2H", "quadrupole_coupling_size_MHz": 0.188, "highest_NQR_line_MHz": 0.144}, "H16": {"Vzz_1e21_V_per_m2": 2.73, "asymmetry": 0.03, "isotope": "2H", "quadrupole_coupling_size_MHz": 0.189, "highest_NQR_line_MHz": 0.143}, "H17": {"Vzz_1e21_V_per_m2": 2.68, "asymmetry": 0.08, "isotope": "2H", "quadrupole_coupling_size_MHz": 0.185, "highest_NQR_line_MHz": 0.143}, "H18": {"Vzz_1e21_V_per_m2": 2.9, "asymmetry": 0.08, "isotope": "2H", "quadrupole_coupling_size_MHz": 0.2, "highest_NQR_line_MHz": 0.154}, "H19": {"Vzz_1e21_V_per_m2": 2.81, "asymmetry": 0.03, "isotope": "2H", "quadrupole_coupling_size_MHz": 0.194, "highest_NQR_line_MHz": 0.147}, "O1": {"Vzz_1e21_V_per_m2": -16.2, "asymmetry": 0.93, "isotope": "17O", "quadrupole_coupling_size_MHz": 10.0, "highest_NQR_line_MHz": 2.68}, "O2": {"Vzz_1e21_V_per_m2": -16.4, "asymmetry": 0.96, "isotope": "17O", "quadrupole_coupling_size_MHz": 10.1, "highest_NQR_line_MHz": 2.7}, "O3": {"Vzz_1e21_V_per_m2": 17.1, "asymmetry": 0.69, "isotope": "17O", "quadrupole_coupling_size_MHz": 10.6, "highest_NQR_line_MHz": 2.95}, "N": {"Vzz_1e21_V_per_m2": -10.9, "asymmetry": 0.08, "Vzz_axis": "at 72° to its shortest bond (to C)", "isotope": "14N", "quadrupole_coupling_size_MHz": 5.36, "highest_NQR_line_MHz": 4.13}}}, "ground_state": {"method": "r²SCAN+rVV10", "program": "dft", "energy_above_hull_meV_per_atom": 171, "magnetic_order": "none"}, "notes_on_the_results": {"notes": ["Among the atoms of N, Vzz lies along 2 different directions.", "By Löwdin's projections, N's p orbital along the axis of Vzz holds 1.65 electrons, and the two across it 1.14 each on average. These counts move charge from anions to cations, so they compare only between sites with like neighbours, and to about 0.03 electron. In our tests such counts followed large changes of a gradient, but not always those of about 10%.", "Where the asymmetry is near 1, Vzz's sign and axis say little.", "The remaining notes are on the crystal's structure and ground state.", "Its volume ends 5% smaller than in the measured structure from which it began. The calculation leaves out thermal and zero-point expansion."]}, "run_times": {"this_property": ["r²SCAN+rVV10 single point with electric field gradients (72 atoms, 64 k-points): 30 s on 16 vCPUs (AMD EPYC).", "r²SCAN+rVV10 single point (72 atoms, 64 k-points): 45 s on 16 vCPUs (AMD EPYC).", "Together these used 20 vCPU-minutes."]}}